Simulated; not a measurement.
{"formula": "Fr2BaNb2O7", "space_group": "C2/m", "property": "electric field gradients and quadrupole couplings", "method": {"name": "r²SCAN", "program": "dft", "known_error": "In our tests on 74 crystals, 83 quadrupole couplings of various elements lay typically 10% from the measured ones, and within 25% four times in five, though small ones can be far off."}, "notes": ["The gradients are for atoms at rest. Vzz is the tensor's principal value of largest size. A coupling is the size of eQVzz/h, for the isotope's tabulated quadrupole moment Q (Stone, IAEA, INDC(NDS)-0833, 2021). A site's number counts its element's sites in the structure's order.", "We haven't compared a gradient at Fr with measurement, so the known error doesn't cover it.", "The values leave out spin–orbit coupling.", "The remaining notes are on the crystal's structure and ground state.", "Nearly all the compounds of Fr from which the hull is built are copies of like elements' compounds, so a missing competing phase is likelier than usual.", "The gap in r²SCAN is typically 20 to 30% too narrow, by our tests."], "caution": "Some of these results are doubtful; see the notes after them.", "values": {"sites": {"Fr": {"Vzz_1e21_V_per_m2": 20.6, "asymmetry": 0.02}, "Ba": {"Vzz_1e21_V_per_m2": 1.55, "asymmetry": 0.14, "isotope": "137Ba", "quadrupole_coupling_size_MHz": 8.84, "highest_NQR_line_MHz": 4.43}, "Nb": {"Vzz_1e21_V_per_m2": -11.6, "asymmetry": 0.15, "Vzz_axis": "towards a neighbouring O", "isotope": "93Nb", "quadrupole_coupling_size_MHz": 90.0, "highest_NQR_line_MHz": 15.0}, "O1": {"Vzz_1e21_V_per_m2": 1.97, "asymmetry": 0.26, "isotope": "17O", "quadrupole_coupling_size_MHz": 1.22, "highest_NQR_line_MHz": 0.361}, "O2": {"Vzz_1e21_V_per_m2": -2.19, "asymmetry": 0.23, "isotope": "17O", "quadrupole_coupling_size_MHz": 1.36, "highest_NQR_line_MHz": 0.403}, "O3": {"Vzz_1e21_V_per_m2": -2.67, "asymmetry": 0.9, "isotope": "17O", "quadrupole_coupling_size_MHz": 1.65, "highest_NQR_line_MHz": 0.444}}}, "structure": {"cell": {"a": 5.809, "b": 5.794, "c": 12.775, "beta": 102.87}, "sites": [["Fr", "4i", 0.1902, 0, 0.376], ["Ba", "2a", 0, 0, 0], ["Nb", "4i", 0.3945, 0, 0.8293], ["O", "2b", 0, 0.5, 0], ["O", "4i", 0.3473, 0, 0.6823], ["O", "8j", 0.1776, 0.2478, 0.8408]], "relaxed_in": "r²SCAN", "starting_structure": "a guess, made by putting other elements into another crystal's structure, with its cell estimated from like compounds, by learned potentials and a fit to DFT's volumes"}, "ground_state": {"method": "r²SCAN", "program": "dft", "energy_above_hull_meV_per_atom": 3, "magnetic_order": "none"}, "notes_on_the_results": {"notes": ["By Löwdin's projections, Nb's d orbitals hold 3.10 electrons, and dxy + dx²−y² − (dxz + dyz)/2 − dz² is −0.14, with z along the axis of Vzz. These counts move charge from anions to cations, so they compare only between sites with like neighbours, and to about 0.03 electron. A positive imbalance makes Vzz more positive, but uneven p orbitals, which aren't counted, often outweigh it.", "Where the asymmetry is near 1, Vzz's sign and axis say little."]}, "run_times": {"this_property": ["r²SCAN single point with electric field gradients (12 atoms, 192 k-points): 30 s on 4 vCPUs (Intel Xeon).", "r²SCAN single point (12 atoms, 192 k-points): 55 s on 4 vCPUs (Intel Xeon).", "Together these used 5.7 vCPU-minutes."]}}